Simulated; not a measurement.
{"formula": "AgAuGa4", "space_group": "P4/mmm", "property": "plasma frequency and Fermi velocity", "method": {"name": "r²SCAN", "program": "The DFT code and BoltzTraP2 26.3.1", "known_error": "In our tests on 28 metals, its plasma frequencies missed the measured ones by 13% in the median and were mostly too high, most of all in the magnets Fe and FeSn, at 1.7 and 2.6 times the measured."}, "notes": ["BoltzTraP2 interpolated the bands from 1056 irreducible k-points. The sums over the Fermi surface are at 300 K, without spin–orbit coupling. The plasma frequency is Drude's, unscreened. All electrons are taken to have one mean free path λ, which isn't calculated. Correlations that make electrons heavier are left out."], "structure": {"cell": {"a": 4.326, "c": 6.117}, "sites": [["Ag", "1a", 0, 0, 0], ["Au", "1d", 0.5, 0.5, 0.5], ["Ga", "4i", 0, 0.5, 0.2516]], "relaxed_in": "r²SCAN", "starting_structure": "a calculated one from the Alexandria database"}, "values": {"plasma_frequency_eV": 7.66, "rms_fermi_velocity_1e5_m_per_s": 11.9, "resistivity_times_mean_free_path_1e-16_ohm_m2": 10.3, "lowest_plasma_frequency_eV": 7.42, "highest_plasma_frequency_eV": 7.78, "resistivity_times_mean_free_path_along_best_axis_1e-16_ohm_m2": 9.9, "resistivity_times_mean_free_path_along_worst_axis_1e-16_ohm_m2": 11.2}, "ground_state": {"method": "r²SCAN", "program": "dft", "energy_above_hull_meV_per_atom": 45, "magnetic_order": "none"}, "notes_on_the_results": {"notes": ["The plasma frequency is 7.78 eV in the ab plane and 7.42 along c, with a root mean square of 7.66. On their own k-mesh, these sums have 0.30 states per eV and atom at the Fermi level.", "The resistivity times λ is 9.90 × 10⁻¹⁶ Ω m² in the ab plane and 11.2 along c, with a harmonic mean of 10.3."]}, "run_times": {"this_property": ["r²SCAN single point with band energies, 2 runs (6 atoms, 392 k-points): 12 s (bands at 75 k-points) and 12 s (bands at 168 k-points) on 4 vCPUs (AMD EPYC).", "r²SCAN single point with band energies, 5 runs (6 atoms, 392 k-points): from 8 s (bands at 320 k-points) to 12 s (bands at 1,056 k-points) on 16 vCPUs (AMD EPYC), summing to 48 s.", "BoltzTraP2, band interpolation and Boltzmann transport, 4 runs (6 atoms, 6 bands): from 13 s (75 irreducible k-points) to 27 s (1,056 irreducible k-points) on 4 vCPUs (AMD EPYC), summing to 75 s.", "Together these used 19 vCPU-minutes."]}}